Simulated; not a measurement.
{"series": "Capture at the levels of V_Al in α-Al₂O₃", "what_changes": "the charge", "about": "These values are gathered from the members' own records, and the series may have further members that aren't given here. A pair of members is compared in the methods that have both. The methods disagree on it if two put it in opposite orders, each by more than any stated margin, and it's otherwise too close to tell if one is within that margin. Signs are counted likewise. A percentage is null where the mean size is within the margin. Agreement between methods doesn't show that they're right.", "quantities": [{"quantity": "the level above the valence band, in eV", "methods_and_checks": ["DFT, in supercells of 120 to 224 sites, with the screened hybrid HSE06, r²SCAN with 1/ε∞ of exact exchange (DD-r²SCAN), the middle-range hybrid HISS and plain r²SCAN. Each has its own band edges and its own curves, along the line between the two charges' minima. A small v is a vacancy. HSE06's levels passed their lab check, missing 55 measured ones, mostly in Si, Ge and GaN, by 0.13 eV on average (10% of the gap), while HISS's and r²SCAN's failed it. HSE06's differences within a host missed by 0.14 eV, nearly their own mean size, its only three in oxides were about 0.4 eV too shallow, and no gate oxide or silicon nitride was checked."], "members": [{"member": "(+2/+1)", "HSE06": 1.38, "DD-r²SCAN": 1.86, "HISS": 1.42, "r²SCAN": 1.12}, {"member": "(+1/0)", "HSE06": 2.68, "DD-r²SCAN": 3.23, "HISS": 2.87, "r²SCAN": 2.24}, {"member": "(0/-1)", "HSE06": 5.09, "DD-r²SCAN": 5.91, "HISS": 5.56, "r²SCAN": 4.35}], "agreement": {"margin": 0.03, "all methods": {"on_each_member's_sign": {"agree": 3, "disagree": 0}, "on_each_pair's_order": {"agree": 3, "disagree": 0}}, "DD-r²SCAN against HSE06": {"on_each_member's_sign": {"agree": 3, "disagree": 0}, "on_each_pair's_order": {"agree": 3, "disagree": 0}, "mean_difference": 0.617, "mean_absolute_difference_as_percent_of_the_mean_size": 20.2, "mean_absolute_difference_in_changes_between_members_as_percent_of_their_mean_size": 9.2}, "HISS against HSE06": {"on_each_member's_sign": {"agree": 3, "disagree": 0}, "on_each_pair's_order": {"agree": 3, "disagree": 0}, "mean_difference": 0.233, "mean_absolute_difference_as_percent_of_the_mean_size": 7.7, "mean_absolute_difference_in_changes_between_members_as_percent_of_their_mean_size": 11.6}, "r²SCAN against HSE06": {"on_each_member's_sign": {"agree": 3, "disagree": 0}, "on_each_pair's_order": {"agree": 3, "disagree": 0}, "mean_difference": -0.48, "mean_absolute_difference_as_percent_of_the_mean_size": 15.7, "mean_absolute_difference_in_changes_between_members_as_percent_of_their_mean_size": 12.9}}}, {"quantity": "the mean of the two charges' relaxation energies, in eV", "methods_and_checks": ["DFT, in supercells of 120 to 224 sites, with the screened hybrid HSE06, r²SCAN with 1/ε∞ of exact exchange (DD-r²SCAN), the middle-range hybrid HISS and plain r²SCAN. Each has its own band edges and its own curves, along the line between the two charges' minima. A small v is a vacancy. These missed their lab check: 20 in HSE06, mostly in GaN, were too large by 0.17 eV on average (53% of their mean), as an offset and not a factor, though changes within a host were good to 28%."], "members": [{"member": "(+2/+1)", "HSE06": 1.26, "DD-r²SCAN": 1.38, "HISS": 1.39, "r²SCAN": 1.11}, {"member": "(+1/0)", "HSE06": 1.23, "DD-r²SCAN": 1.33, "HISS": 1.32, "r²SCAN": 1.15}, {"member": "(0/-1)", "HSE06": 1.16, "DD-r²SCAN": 1.23, "HISS": 1.23, "r²SCAN": 1.12}], "agreement": {"margin": 0.03, "all methods": {"on_each_member's_sign": {"agree": 3, "disagree": 0}, "on_each_pair's_order": {"agree": 0, "too_close_to_tell": 2}}, "DD-r²SCAN against HSE06": {"on_each_member's_sign": {"agree": 3, "disagree": 0}, "on_each_pair's_order": {"agree": 2, "disagree": 0}, "mean_difference": 0.0967, "mean_absolute_difference_as_percent_of_the_mean_size": 7.9, "mean_absolute_difference_in_changes_between_members_as_percent_of_their_mean_size": 50.0}, "HISS against HSE06": {"on_each_member's_sign": {"agree": 3, "disagree": 0}, "on_each_pair's_order": {"agree": 2, "disagree": 0}, "mean_difference": 0.0967, "mean_absolute_difference_as_percent_of_the_mean_size": 7.9, "mean_absolute_difference_in_changes_between_members_as_percent_of_their_mean_size": 60.0}, "r²SCAN against HSE06": {"on_each_member's_sign": {"agree": 3, "disagree": 0}, "on_each_pair's_order": {"agree": 0, "disagree": 0, "too_close_to_tell": 3}, "mean_difference": -0.09, "mean_absolute_difference_as_percent_of_the_mean_size": 7.4, "mean_absolute_difference_in_changes_between_members_as_percent_of_their_mean_size": 110.0}}}, {"quantity": "the classical barrier to capturing a hole, in eV, where the level is in the gap and the curves give one under 2.5", "methods_and_checks": ["DFT, in supercells of 120 to 224 sites, with the screened hybrid HSE06, r²SCAN with 1/ε∞ of exact exchange (DD-r²SCAN), the middle-range hybrid HISS and plain r²SCAN. Each has its own band edges and its own curves, along the line between the two charges' minima. A small v is a vacancy. These missed their lab check: half of 16 in HSE06 were 0.12 to 2.3 eV where the measured activation energy is under 0.09, so a high one doesn't show that the real capture is slow."], "members": [{"member": "(+2/+1)", "HSE06": 0.01, "DD-r²SCAN": 0.07, "HISS": 0.0, "r²SCAN": 0.0}, {"member": "(+1/0)", "note": "HSE06's, DD-r²SCAN's, HISS's and r²SCAN's rest on an extended curve."}, {"member": "(0/-1)", "note": "HSE06's is over 2.5."}]}]}